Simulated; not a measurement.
{"formula": "C10H24Cl3CuN", "space_group": "P-1", "property": "orbital make-up of the electronic states", "method": {"name": "r²SCAN+rVV10, with Löwdin's projections of the states", "program": "our DFT code", "known_error": "In our tests on 61 crystals, our DFT code and VASP agreed within 0.05 eV on a centre and 1 point on a share nine times in ten, but another choice of orbitals often changes a share by 10 to 60% of itself, and typically moves a centre by 0.1 eV, or by 0.3 for an early metal's d and 0.7 for a metal's p."}, "notes": ["Our DFT code projects the states on free atoms' orbitals, made orthogonal by Löwdin's method, and our own script averages over energy, so counts and shares are approximate.", "A shell's centre is the mean energy of the middle 80% of its filled states, over all its element's atoms, and its marks are the means around their 10% and 90% points. Its count includes its share of the bonds, so a formally empty shell has one too.", "Energies are from the valence-band top, and states are counted down to −12 eV. A shell may have gaps between its marks, so its centre is a mean and needn't be a level. Weight in a distant band can pull a mark far out, and the centre too.", "The shares of the highest filled and the lowest empty state are means over any states that are degenerate with them. Those within 0.3 eV can differ, since a flatter band nearby can outweigh that state.", "The rest of the states lies in shells that aren't named, such as most elements' outer s, or in no orbital, as between the atoms. Most metals' empty p shells aren't projected on, so their neighbours' counts and shares take in part of that weight.", "The remaining notes are on the crystal's structure and ground state.", "r²SCAN binds monovalent Cu in halides too weakly against divalent Cu and the metal, by 0.3 to 0.5 eV for each Cu atom in our tests against measurement. So it makes the real CuCl, CuBr and CuI unstable, and halides with less Cu too stable.", "Without a U, the gap in r²SCAN+rVV10 of a compound with moments on an open d shell can be several times too narrow.", "r²SCAN+rVV10 can choose the wrong magnetic order, or give one to a crystal that really has none."], "caution": "Some of these results are doubtful; see the notes after them.", "structure": {"cell": {"a": 7.774, "b": 9.926, "c": 10.461, "alpha": 72.33, "beta": 69.12, "gamma": 74.36}, "sites": [["N", "2i", 0.2002, 0.3069, 0.2255], ["H", "2i", -0.0601, 0.164, 0.4697], ["H", "2i", -0.0228, 0.3062, 0.1595], ["H", "2i", 0.075, 0.4659, 0.7613], ["H", "2i", 0.2092, 0.8299, 0.6264], ["H", "2i", 0.13, 0.5663, 0.5845], ["H", "2i", 0.0168, 0.0686, 0.3332], ["H", "2i", 0.1326, 0.32, 0.434], ["H", "2i", 0.2678, 0.5553, 0.6908], ["H", "2i", 0.2127, 0.4115, 0.1703], ["H", "2i", 0.1791, 0.2931, 0.9695], ["H", "2i", 0.3385, 0.4954, 0.2885], ["H", "2i", 0.2498, 0.0555, 0.4262], ["H", "2i", 0.3652, 0.3799, 0.9377], ["H", "2i", 0.2861, 0.1074, 0.1689], ["H", "2i", 0.3471, 0.1224, 0.5168], ["H", "2i", 0.3204, 0.2486, 0.7159], ["H", "2i", 0.4064, 0.8437, 0.109], ["H", "2i", 0.4332, 0.3701, 0.4186], ["H", "2i", 0.4452, 0.8421, 0.3345], ["H", "2i", 0.4685, 0.202, 0.1302], ["H", "2i", 0.5084, 0.3348, 0.6861], ["H", "2i", 0.5277, 0.3538, 0.2415], ["H", "2i", 0.4794, 0.095, 0.3469], ["H", "2i", 0.5926, 0.9298, 0.0785], ["Cu", "2i", 0.0784, 0.835, 0.0895], ["C", "2i", -0.0644, 0.1673, 0.3656], ["C", "2i", -0.0069, 0.3027, 0.26], ["C", "2i", 0.1252, 0.5628, 0.6911], ["C", "2i", 0.2606, 0.2852, 0.3558], ["C", "2i", 0.3214, 0.2752, 0.9762], ["C", "2i", 0.3265, 0.2131, 0.127], ["C", "2i", 0.3388, 0.1296, 0.4128], ["C", "2i", 0.3986, 0.3827, 0.3226], ["C", "2i", 0.4586, 0.2325, 0.7289], ["C", "2i", 0.5479, 0.8255, 0.1174], ["Cl", "2i", 0.064, 0.7465, 0.3119], ["Cl", "2i", 0.1482, 0.9674, 0.8638], ["Cl", "2i", 0.2326, 0.6316, 0.0208]], "relaxed_in": "r²SCAN+rVV10", "starting_structure": "a measured one from the Crystallography Open Database"}, "values": {"filled_shells": {"N 2p": {"electrons_per_atom": 3.3, "centre_eV": -7.14, "lower_mark_eV": -10.5, "upper_mark_eV": -3.1}, "H 1s": {"electrons_per_atom": 0.7, "centre_eV": -4.75, "lower_mark_eV": -9.4, "upper_mark_eV": -2.5}, "Cu 3d": {"electrons_per_atom": 9.4, "centre_eV": -2.24, "lower_mark_eV": -4.0, "upper_mark_eV": -0.8}, "C 2p": {"electrons_per_atom": 3.1, "centre_eV": -4.51, "lower_mark_eV": -7.9, "upper_mark_eV": -2.6}, "Cl 3p": {"electrons_per_atom": 5.6, "centre_eV": -2.03, "lower_mark_eV": -4.3, "upper_mark_eV": -0.6}}, "shares_within_0.3_eV_of_the_valence_band_top_percent": {"Cl 3p": 71, "Cu 3d": 25, "C 2p": 2, "the rest": 2}, "shares_within_0.3_eV_of_the_conduction_band_bottom_percent": {"Cu 3d": 50, "Cl 3p": 46, "C 2p": 1, "the rest": 3}, "shares_of_the_highest_filled_state_percent": {"Cl 3p": 71, "Cu 3d": 25, "C 2p": 2, "H 1s": 1, "the rest": 2}, "shares_of_the_lowest_empty_state_percent": {"Cu 3d": 52, "Cl 3p": 44, "C 2p": 1, "the rest": 4}, "other_spins_edge_below_the_valence_band_top_eV": 0.55, "other_spins_edge_above_the_conduction_band_bottom_eV": 4.04, "top_and_bottom_have_opposite_spins": true}, "ground_state": {"method": "r²SCAN+rVV10", "program": "our DFT code", "energy_above_hull_meV_per_atom": 57, "magnetic_order": "ferromagnetic", "kind_of_order_is_decided_in_this_method": false}, "notes_on_the_results": {"notes": ["What a shell has below the lowest energy that is counted, as in the 2s bands of N, O and F, is left out, so its count can be short. That limit may run through a band here, so the marks and centres of N 2p may depend on it.", "The remaining notes are on the crystal's structure and ground state.", "The crystal's relaxation moved far from the starting structure.", "Its volume ends 10% smaller and its cell's a ends 9% shorter than in the measured structure from which it began. The calculation leaves out thermal and zero-point expansion.", "The magnetic order is undecided, since the lowest states are too close to rank with confidence."]}, "run_times": {"this_property": ["Our DFT code, r²SCAN+rVV10 single point with density of states (78 atoms, 36 k-points, 288-point k-mesh for the density of states, spin-polarised): 5.6 min on 16 vCPUs (AMD EPYC)."]}}